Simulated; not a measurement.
{"property": "hyperfine couplings of a paramagnetic defect, as ESR and ENDOR would see them", "host": "cubic BN", "formula": "BN", "defect": "vanadium (V, which isn't a vacancy) on a site of B", "symbol": "V_B", "charge": -1, "spin_S": "3/2", "method": "Every coupling is calculated by DFT, and not measured, in the plane-wave PAW program VASP 6.6.1 (a patched build), with the tensors as in Szász, Hornos, Marsman and Gali (Phys. Rev. B 88, 075202). Each is under its method's name: the screened hybrid HSE06; DD-PBE0, an unscreened hybrid with a share of 1/ε∞ = 0.224 of exact exchange (with ε∞ from r²SCAN in our DFT code); the meta-GGA r²SCAN; or the GGA PBEsol. With less exact exchange a trapped carrier tends to spread further. The cell has 216 sites, on r²SCAN's lattice from our DFT code, with the Γ point alone, a cutoff of 400 eV and the PAW files B, N and V_pv. The starting structure and the spin came from an earlier search over sites, shapes and spins, in r²SCAN and HSE06 in our DFT code. HSE06 relaxed it at that spin, aiming at forces under 0.05 eV/Å. Each method was then made self-consistent at that one structure and spin, from HSE06's orbitals. The contact term includes VASP's perturbative term for the core's polarisation at B, N and V, which VASP finds with a GGA's potential in every method. No zero-field splitting is given, since this method can't give one for spins on heavier atoms or on separate anions. The calculation is scalar-relativistic, with no spin–orbit coupling, and so has no g shift and no orbital term. It has no vibrations either. Nuclear spins, moments and abundances are from EasySpin's table, after Stone (IAEA INDC(NDS)-0658 and 0650). For V the quadrupole moment is from Stone's later table (INDC(NDS)-0833).", "lab_check": "For transition-metal guests' own nuclei, the method missed its check against 28 measured couplings: HSE06's median error in a coupling's size was 39%, with 8 within 30%. DD-PBE0's was 39%, r²SCAN's 51% and PBEsol's 48%. Even the 16 d³ and d⁵ ions of V to Fe, which have little orbital moment, were all too small in size in HSE06, by 30 to 57%. The 5 d⁷ and d⁸ ions of Co, Ni and Cu, whose orbital term is left out, were all too large, by 15 to 216%. For nuclei other than transition-metal guests' own, the method passed its check against 73 measured couplings of 45 centres: HSE06's median error in a coupling's size was 7%, with 65 within 30%. DD-PBE0's was 7%, r²SCAN's 10% and PBEsol's 19%. HSE06's median error in 16 measured quadrupole couplings' sizes was 8%, and 58 of 71 centres had the point group of their source's model. Signs weren't checked, and many of the measured values were read from abstracts or from others' tables. Another 8 measured centres have no finished calculation.", "known_error": "In tests in HSE06 on a few centres, the largest coupling of the atom with the most spin changed by up to 7% in a cell twice as large (5 centres, in SiC, AlN, Si₃N₄ and HfO₂), by up to 3% with a higher cutoff and finer grids (9 centres), and by under 1% when relaxed further (10). In the first two of those tests, weaker couplings changed by up to 11% and 6%. All of those were at the Γ point. For five more centres in smaller cells of InGaZnO₄, In₂O₃ and ZnO, three of them at a mean-value point, the higher cutoff and finer grids changed none by over 4%. In narrower gaps the spin reaches further, and the errors are larger: for Se⁺ in Si, in PBEsol, 512 sites on a mesh changed the nearest Si's coupling by about 20%, and a weaker one by over a factor of two. Each PAW file was tested on a few small radicals or free ions, against all-electron X2C in PySCF in the same functional, with the coupling's operator by our own code. Each isotope below has VASP's error in a for the worst test with s-like spin, and for the worst with pure p or d spin, whose a comes from polarisation alone, where there was such a test. Those errors are percentages of the all-electron HSE06 value, and a positive one lies on the side away from zero. With p or d spin, much of r²SCAN's and PBEsol's difference from HSE06 in a is this error in the core's treatment, so b and the atoms' spins compare the functionals more fairly. The field gradients weren't tested in that way. Quadrupole couplings of B, Zn, Ga, Ge and In may be somewhat off. Searching 47 defects again, with three times the random moves, found a state that was over 0.1 eV lower at 5 of their 154 stable charges (3%), all in oxides.", "definitions": "Couplings are for H = S·A·I, with the state's whole spin S, and include the sign of the isotope's magnetic moment. The isotropic part a is the contact term. The axial part b is half of the dipolar principal value of largest size, so an axial tensor has a + 2b along its axis and a − b across it. At g = 2, 28.0 MHz splits a line by 1 mT. Vzz is the electric field gradient's principal value of largest size, and η is |Vxx − Vyy|/|Vzz|. In the methods other than HSE06, b and Vzz are from the principal values whose axes lie nearest to HSE06's. An atom's spin is the net spin, in electrons, of all the space that is nearer to it than to any other atom, so a vacancy's is shared among its neighbours. The parts by angular momentum are those within its PAW sphere, which misses much of a diffuse orbital and can take in some of a neighbour's. Places are in Å from the defect's middle. They and the axes are in the Cartesian frame of the primitive cell below. A small v is a vacancy.", "notes": ["In DD-PBE0, HSE06, PBEsol and r²SCAN VASP's core term at a nucleus of V was far from what its d spin would give, or differed too much between the methods, so that contact term isn't given.", "Spin lies in the d shell of V. Except in high-spin d⁵ and octahedral d³, the missing orbital term can change its couplings by up to a factor of three, or even their sign."], "structure_in_HSE06": {"in_words": "One V lies on a 4-fold site of B, with 4 N at 1.85 to 1.86 Å.", "atoms_as_element_x_y_z_spin": ["V 0.00 0.00 0.00 2.25", "N -1.06 -1.07 1.07 0.05", "N -1.02 1.10 -1.10 0.04", "N 1.10 -1.02 -1.10 0.04", "N 1.10 1.10 1.02 0.04"]}, "spin_on_all_atoms_by_element": {"HSE06": {"B": 0.42, "N": 0.34, "V": 2.25}, "DD-PBE0": {"B": 0.43, "N": 0.34, "V": 2.23}, "r²SCAN": {"B": 0.52, "N": 0.36, "V": 2.13}, "PBEsol": {"B": 0.59, "N": 0.41, "V": 2.0}}, "isotopes": {"⁵¹V": {"I": "7/2", "γ/2π_MHz/T": 11.213, "Q_barn": -0.052, "natural_abundance_percent": 99.75, "tests_on_radicals": {"with pure d spin": {"all_electron_a_in_HSE06_MHz": -278, "VASP's_error_percent": {"HSE06": 1, "PBEsol": 5}}}}, "¹¹B": {"I": "3/2", "γ/2π_MHz/T": 13.663, "Q_barn": 0.04059, "natural_abundance_percent": 80.1, "tests_on_radicals": {"with s-like spin": {"all_electron_a_in_HSE06_MHz": 375, "VASP's_error_percent": {"HSE06": 1, "r²SCAN": 2, "PBEsol": 4}}, "with pure p spin": {"all_electron_a_in_HSE06_MHz": -22.0, "VASP's_error_percent": {"HSE06": 99, "r²SCAN": -81, "PBEsol": 5}}, "VASP's_error_in_b_in_HSE06_percent": 2}}, "¹⁴N": {"I": "1", "γ/2π_MHz/T": 3.078, "Q_barn": 0.02044, "natural_abundance_percent": 99.632, "tests_on_radicals": {"with s-like spin": {"all_electron_a_in_HSE06_MHz": 127, "VASP's_error_percent": {"HSE06": 2, "r²SCAN": 13, "PBEsol": 5}}, "with pure p spin": {"all_electron_a_in_HSE06_MHz": 26.2, "VASP's_error_percent": {"HSE06": 6, "r²SCAN": 67, "PBEsol": 22}}, "VASP's_error_in_b_in_HSE06_percent": 3}}}, "about_the_shells": "No symmetry was imposed on the runs. The approximate point group has those of the crystal's operations that keep the nearby atoms within 0.07 Å (0.2 Å in a flexible network, if its bonds match), and the main spins and their couplings within 15%, in HSE06 or on a mesh if one was run. Spins and tensors are averaged over it, since the supercell and its k-point often have less symmetry than the defect. Where they split like nuclei by more than that, the group found is too low. A shell is the nuclei of one element that lie about as far from the defect's middle and whose principal values match within about 5% of the largest, by symmetry or by chance. Its values are their mean, and its place, neighbours and axis are those of one of them. Only the defect's own atoms, those with the most spin and the most strongly coupled are given, and none that lies nearly as close to the defect's image in the next cell. The values are for one frozen structure, whose spin can be gathered on fewer atoms than ESR finds. A real centre that hops or tunnels between like distortions shows their average, and one on another of the host's sites may differ.", "approximate_point_group": "C3v", "shells": [{"nucleus": "⁵¹V", "count": 1, "role": "the defect's own and the one with the most spin in HSE06", "place_Å": "0.00 0.00 0.00", "neighbours": "4 N at 1.85 to 1.86 Å", "spin_on_each_atom": {"HSE06": 2.245, "DD-PBE0": 2.227, "r²SCAN": 2.127, "PBEsol": 1.998}, "spin_in_its_sphere_in_HSE06": {"s": 0.018, "p": 0.047, "d": 2.201}, "axial_b_MHz": {"HSE06": 19.4, "DD-PBE0": 18.9, "r²SCAN": 14.5, "PBEsol": 11.0}, "axis_of_b_in_HSE06": "0.58 0.58 -0.58", "quadrupole_coupling_eQVzz/h_MHz": {"HSE06": 12.5, "DD-PBE0": 12.3, "r²SCAN": 10.3, "PBEsol": 8.64}, "η_in_HSE06": 0.0}, {"nucleus": "¹¹B", "count": 6, "place_Å": "1.88 -1.80 -0.07", "from_the_nearest_atom_with_the_most_spin_Å": 2.6, "neighbours": "4 N at 1.51 to 1.59 Å", "spin_on_each_atom": {"HSE06": 0.018, "DD-PBE0": 0.018, "r²SCAN": 0.019, "PBEsol": 0.02}, "spin_in_its_sphere_in_HSE06": {"s": 0.003, "p": 0.007}, "isotropic_a_MHz": {"HSE06": 5.2, "DD-PBE0": 5.2, "r²SCAN": 5.91, "PBEsol": 5.09}, "core's_part_of_a_in_HSE06_MHz": -0.34, "axial_b_MHz": {"HSE06": 1.06, "DD-PBE0": 1.05, "r²SCAN": 0.96, "PBEsol": 0.93}, "principal_values_in_HSE06_MHz": [7.31, 4.28, 4.01], "axis_of_b_in_HSE06": "0.72 -0.68 0.11", "quadrupole_coupling_eQVzz/h_MHz": {"HSE06": -0.51, "DD-PBE0": -0.5, "r²SCAN": -0.47, "PBEsol": -0.4}, "η_in_HSE06": 0.89}, {"nucleus": "¹¹B", "count": 3, "place_Å": "1.87 1.87 -0.02", "from_the_nearest_atom_with_the_most_spin_Å": 2.64, "neighbours": "4 N at 1.50 to 1.58 Å", "spin_on_each_atom": {"HSE06": 0.034, "DD-PBE0": 0.034, "r²SCAN": 0.031, "PBEsol": 0.031}, "spin_in_its_sphere_in_HSE06": {"s": 0.002, "p": 0.005}, "isotropic_a_MHz": {"HSE06": 4.0, "DD-PBE0": 4.0, "r²SCAN": 4.67, "PBEsol": 4.3}, "core's_part_of_a_in_HSE06_MHz": -0.21, "axial_b_MHz": {"HSE06": 1.07, "DD-PBE0": 1.07, "r²SCAN": 1.03, "PBEsol": 1.02}, "principal_values_in_HSE06_MHz": [6.15, 3.27, 2.59], "axis_of_b_in_HSE06": "0.71 0.71 0.03", "quadrupole_coupling_eQVzz/h_MHz": {"HSE06": -0.59, "DD-PBE0": -0.59, "r²SCAN": -0.56, "PBEsol": -0.48}, "η_in_HSE06": 0.23}, {"nucleus": "¹¹B", "count": 3, "place_Å": "-1.81 0.00 1.82", "from_the_nearest_atom_with_the_most_spin_Å": 2.57, "neighbours": "4 N at 1.50 to 1.59 Å", "spin_on_each_atom": {"HSE06": 0.018, "DD-PBE0": 0.018, "r²SCAN": 0.019, "PBEsol": 0.019}, "spin_in_its_sphere_in_HSE06": {"s": 0.002, "p": 0.007}, "isotropic_a_MHz": {"HSE06": 3.07, "DD-PBE0": 3.11, "r²SCAN": 4.0, "PBEsol": 3.6}, "core's_part_of_a_in_HSE06_MHz": -0.35, "axial_b_MHz": {"HSE06": 1.35, "DD-PBE0": 1.34, "r²SCAN": 1.31, "PBEsol": 1.21}, "principal_values_in_HSE06_MHz": [5.77, 1.85, 1.61], "axis_of_b_in_HSE06": "0.70 -0.09 -0.70", "quadrupole_coupling_eQVzz/h_MHz": {"HSE06": 0.49, "DD-PBE0": 0.49, "r²SCAN": 0.49, "PBEsol": 0.44}, "η_in_HSE06": 0.92}, {"nucleus": "¹⁴N", "count": 3, "place_Å": "-0.87 2.78 -2.78", "from_the_nearest_atom_with_the_most_spin_Å": 4.03, "neighbours": "4 B at 1.53 to 1.57 Å", "spin_on_each_atom": {"HSE06": 0.009, "DD-PBE0": 0.009, "r²SCAN": 0.009, "PBEsol": 0.009}, "spin_in_its_sphere_in_HSE06": {"s": 0.004, "p": 0.004}, "isotropic_a_MHz": {"HSE06": 4.18, "DD-PBE0": 4.29, "r²SCAN": 4.82, "PBEsol": 5.3}, "core's_part_of_a_in_HSE06_MHz": -0.02, "axial_b_MHz": {"HSE06": 0.17, "DD-PBE0": 0.17, "r²SCAN": 0.15, "PBEsol": 0.13}, "principal_values_in_HSE06_MHz": [4.52, 4.02, 4.0], "axis_of_b_in_HSE06": "0.33 -0.67 0.67", "quadrupole_coupling_eQVzz/h_MHz": {"HSE06": -0.53, "DD-PBE0": -0.53, "r²SCAN": -0.49, "PBEsol": -0.42}, "η_in_HSE06": 0.04}, {"nucleus": "¹⁴N", "count": 3, "place_Å": "1.10 -1.02 -1.10", "from_the_nearest_atom_with_the_most_spin_Å": 1.86, "neighbours": "3 B at 1.50 to 1.51 Å and 1 V at 1.86 Å", "spin_on_each_atom": {"HSE06": 0.041, "DD-PBE0": 0.041, "r²SCAN": 0.04, "PBEsol": 0.04}, "spin_in_its_sphere_in_HSE06": {"s": -0.003, "p": -0.012}, "isotropic_a_MHz": {"HSE06": -3.03, "DD-PBE0": -2.96, "r²SCAN": -2.16, "PBEsol": -2.46}, "core's_part_of_a_in_HSE06_MHz": 0.25, "axial_b_MHz": {"HSE06": -0.3, "DD-PBE0": -0.3, "r²SCAN": -0.27, "PBEsol": -0.28}, "principal_values_in_HSE06_MHz": [-3.64, -3.0, -2.45], "quadrupole_coupling_eQVzz/h_MHz": {"HSE06": -2.59, "DD-PBE0": -2.57, "r²SCAN": -2.41, "PBEsol": -2.06}, "η_in_HSE06": 0.08}, {"nucleus": "¹⁴N", "count": 3, "place_Å": "-0.86 -0.86 -2.75", "from_the_nearest_atom_with_the_most_spin_Å": 3.01, "neighbours": "4 B at 1.56 to 1.59 Å", "spin_on_each_atom": {"HSE06": 0.004, "DD-PBE0": 0.005, "r²SCAN": 0.004, "PBEsol": 0.006}, "spin_in_its_sphere_in_HSE06": {"s": 0.002}, "isotropic_a_MHz": {"HSE06": 2.51, "DD-PBE0": 2.63, "r²SCAN": 3.02, "PBEsol": 3.71}, "core's_part_of_a_in_HSE06_MHz": 0.06, "axial_b_MHz": {"HSE06": 0.19, "DD-PBE0": 0.19, "r²SCAN": 0.18, "PBEsol": 0.17}, "principal_values_in_HSE06_MHz": [2.9, 2.35, 2.29], "axis_of_b_in_HSE06": "0.28 0.28 0.92", "quadrupole_coupling_eQVzz/h_MHz": {"HSE06": 0.21, "DD-PBE0": 0.22, "r²SCAN": 0.23, "PBEsol": 0.24}, "η_in_HSE06": 0.72}, {"nucleus": "¹⁴N", "count": 1, "place_Å": "-1.06 -1.07 1.07", "from_the_nearest_atom_with_the_most_spin_Å": 1.85, "neighbours": "3 B at 1.50 Å and 1 V at 1.85 Å", "spin_on_each_atom": {"HSE06": 0.046, "DD-PBE0": 0.047, "r²SCAN": 0.049, "PBEsol": 0.054}, "spin_in_its_sphere_in_HSE06": {"s": -0.002}, "isotropic_a_MHz": {"HSE06": -2.13, "DD-PBE0": -1.99, "r²SCAN": -1.04, "PBEsol": -0.73}, "core's_part_of_a_in_HSE06_MHz": -0.13, "axial_b_MHz": {"HSE06": 0.64, "DD-PBE0": 0.64, "r²SCAN": 0.69, "PBEsol": 0.58}, "principal_values_in_HSE06_MHz": [-2.76, -2.76, -0.85], "axis_of_b_in_HSE06": "0.58 0.58 -0.58", "quadrupole_coupling_eQVzz/h_MHz": {"HSE06": -3.48, "DD-PBE0": -3.46, "r²SCAN": -3.3, "PBEsol": -2.86}, "η_in_HSE06": 0.0}], "agreement_between_methods": {"about": "Each is against HSE06. The overlap is 1 − Σ|s − s′|/Σ(|s| + |s′|) over all atoms, and is 1 where their spins are the same. The counts and the mean are over the shells above that have a principal value of 5 MHz or more in HSE06, and the mean is of the changes' sizes, in the principal value whose axis lies nearest to that of HSE06's largest. DD-PBE0 has nearly HSE06's share of exact exchange in this host, so their agreement is little test.", "DD-PBE0": {"overlap_of_the_atoms'_spins": 0.99, "shells_with_the_same_sign_of_a": "3 of 3", "same_strongest_shell": true, "mean_change_in_the_largest_principal_value_percent": 0}, "r²SCAN": {"overlap_of_the_atoms'_spins": 0.95, "shells_with_the_same_sign_of_a": "3 of 3", "same_strongest_shell": true, "mean_change_in_the_largest_principal_value_percent": 10}, "PBEsol": {"overlap_of_the_atoms'_spins": 0.91, "shells_with_the_same_sign_of_a": "3 of 3", "same_strongest_shell": true, "mean_change_in_the_largest_principal_value_percent": 4}}, "host_crystal": {"space_group": "F-43m", "primitive_cell_Å": ["1.8049 -1.8049 0.0000", "-1.8049 0.0000 -1.8049", "1.8049 1.8049 0.0000"], "supercell_matrix": [[-3, 0, 3], [-3, 0, -3], [-3, -6, -3]], "nearest_image_Å": 10.8}, "run_times": ["a rough start in PBEsol or PBEsol+U, an HSE06 relaxation, and the couplings in HSE06 and then in the three other methods, in VASP (216 atoms): 1,862 s on 16 vCPUs (Intel Xeon)."]}